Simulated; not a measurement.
{"formula": "C15H13N3O4", "space_group": "P2_1", "property": "Bader charges", "method": {"name": "r²SCAN+rVV10, with Bader's analysis of the density", "program": "our DFT code", "known_error": "In our tests on over 100 crystals, our DFT code's and VASP's mean charges of an element differed by 0.01 e in the median, and by about 0.3 e at most, in perchlorates, where our DFT code's match a calculation with all the electrons."}, "notes": ["Sites are numbered by element in the order of the structure's list, and are given only where an element's atoms differ by 0.05 e or more.", "A Bader charge is not an oxidation state: in a salt it's usually smaller, and in an alloy it also counts how the atoms share the space.", "Our own script averages the atoms' charges, and gives any maximum of the density on a bond between two like atoms of a non-metal or metalloid to those atoms."], "caution": "The crystal's structure or ground state is in some doubt; see the notes after the results.", "structure": {"cell": {"a": 6.694, "b": 4.797, "c": 20.485, "beta": 93.93}, "sites": [["C", "2a", 0.0301, -0.0168, 0.0711], ["C", "2a", 0.015, 0.971, 0.5853], ["C", "2a", 0.0524, 0.8431, 0.8521], ["C", "2a", 0.054, 0.8019, 0.6406], ["C", "2a", 0.0805, 0.0899, 0.3466], ["C", "2a", 0.1003, 0.6898, 0.909], ["C", "2a", 0.1262, 0.2876, 0.1842], ["C", "2a", 0.1533, 0.4268, 0.457], ["C", "2a", 0.2045, 0.9268, 0.1082], ["C", "2a", 0.2318, 0.8511, 0.6841], ["C", "2a", 0.2496, 0.0559, 0.3886], ["C", "2a", 0.256, 0.0783, 0.1654], ["C", "2a", 0.2894, 0.2193, 0.444], ["C", "2a", 0.3987, 0.9487, 0.9343], ["C", "2a", 0.4432, 1, 0.2034], ["H", "2a", 0.0099, 0.3687, 0.9735], ["H", "2a", 0.0546, 0.9587, 0.3039], ["H", "2a", 0.1201, 0.1353, 0.5758], ["H", "2a", 0.1516, 1.0038, 0.8359], ["H", "2a", 0.1618, 0.4075, 0.2284], ["H", "2a", 0.1798, 0.5561, 0.5002], ["H", "2a", 0.3036, 0.7638, 0.0935], ["H", "2a", 0.296, 1.0603, 0.6863], ["H", "2a", 0.3199, 0.1484, 0.9348], ["H", "2a", 0.4226, 0.1842, 0.4758], ["H", "2a", 0.459, 0.9207, 0.8867], ["H", "2a", 0.4857, 0.4089, 0.2359], ["H", "2a", 0.4809, 0.445, 0.0272], ["O", "2a", 0.2681, 0.7248, 0.9487], ["O", "2a", 0.3491, 0.6833, 0.3276], ["O", "2a", 0.456, 0.313, 0.5893], ["O", "2a", 0.4817, 0.2664, 0.8001], ["N", "2a", 0.3079, 0.6463, 0.7177], ["N", "2a", 0.391, 0.8364, 0.3743], ["N", "2a", 0.4723, 0.7049, 0.7573]], "relaxed_in": "r²SCAN+rVV10", "starting_structure": "a measured one from the Crystallography Open Database"}, "values": {"mean_charges_e": {"C": 0.21, "H": 0.12, "O": -0.85, "N": -0.42}, "charges_of_unlike_sites_e": {"C1": -0.02, "C2": -0.04, "C3": -0.01, "C4": 0.02, "C5": 0.02, "C6": 0.52, "C7": -0.03, "C8": -0.02, "C9": -0.01, "C10": 0.66, "C11": 0.22, "C12": -0.03, "C13": 0.0, "C14": 0.43, "C15": 1.48, "H1": 0.07, "H2": 0.13, "H3": 0.09, "H4": 0.09, "H5": 0.06, "H6": 0.07, "H7": 0.08, "H8": 0.12, "H9": 0.04, "H10": 0.12, "H11": 0.06, "H12": 0.5, "H13": 0.07, "O1": -1.17, "O2": -0.49, "O3": -0.51, "O4": -1.24, "N1": -0.77, "N2": 0.37, "N3": -0.87}, "mean_basin_volumes_Å3": {"C": 10.1, "H": 5.8, "O": 15.5, "N": 11.1}}, "ground_state": {"method": "r²SCAN+rVV10", "program": "our DFT code", "energy_above_hull_meV_per_atom": 341, "magnetic_order": "none"}, "notes_on_the_results": {"notes": ["The remaining notes are on the crystal's structure and ground state.", "Its volume ends 7% smaller than in the measured structure from which it began. The calculation leaves out thermal and zero-point expansion.", "In our tests on crystals of molecules, so narrow a gap in r²SCAN+rVV10 was typically 25 to 40% narrower than HSE06's, which may itself be too narrow."]}, "run_times": {"this_property": ["Our DFT code, r²SCAN+rVV10 single point with Bader charges (70 atoms, 60 k-points): 82 s on 16 vCPUs (Intel Xeon)."]}}